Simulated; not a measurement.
{"film": "amorphous InGaZnO₄ of low density (5.24 g/cm³)", "defect": "an oxygen vacancy", "method": "Plane-wave PAW DFT in VASP 6.6.1, with the potentials In_d, Ga_d_GW, Zn, O and H, at 450 eV, in a periodic amorphous cell of about 72 metal atoms, made self-consistent at the one k-point (¼, ¼, ¼). Each run begins with a rough one in PBEsol, which in a charged cell gives a BRMIX warning, as it starts from neutral atoms. Every run is a single point at a structure that r²SCAN relaxed in our DFT code, in a cell that a learned potential had quenched. A defect's structure is a minimum from a search about one site. It needn't be the lowest there, nor its charge the stable one. The cell has one defect for about 100 O, and a uniform background cancels any charge. Its O are matched to the perfect film's by the least movement, which also names any vacant site, and a distance from the defect is from the nearest of that site and its H. The O K edge is the absorption of X-rays by one O's 1s electron, in the dipole approximation, as the mean of three polarisations. The cell is made self-consistent, without spin, with a whole 1s electron or half of one taken from that O and from the cell, in the meta-GGA r²SCAN or LAK. With that density held, the empty levels are found at four special k-points. A line's energy is its level, plus the cost in total energy of the whole hole in the same functional, plus one constant for each method, which puts crystalline ZnO's highest peak at 537.6 eV, the median of seven published spectra, which span 1.1 eV. Lines are Gaussians, 1 eV wide at half height, and there are no vibrations or excitations of a second electron. Everything is for 528 to 548 eV. The edge is where the cross-section first reaches 0.25 Mb, the mean energy is weighted by it, and a peak is a maximum that stands out by 3% of the highest. An initial-state shift is the depth of r²SCAN's 1s level with no hole, less the mean in the perfect cell. For that, the levels of the half of the atoms that lie furthest from the defect are aligned with the perfect cell's. The O is the hydroxyl's, or at a vacancy the one within 4 Å whose level the vacancy changes most, up or down. It's compared with the O at the same site of the perfect film. A film's spectrum would be the mean over all its O. In, Ga and Zn count as bonded to O within 2.65, 2.35 and 2.5 Å, and to H within 2.45, 2.2 and 2.25, and H to O within 1.3.", "film's_making": "The film is modelled by 8 cubic, periodic and stoichiometric cells of 168 atoms, with no surface and no hydrogen of their own. A learned potential cooled each from a melt, at 10 K/ps from 1,900 to 700 K, in a swollen box that it then released, which left it less dense, with wider voids. r²SCAN relaxed the cells to zero pressure, though a cube keeps a shear stress of about 1 GPa, and aged them: it put a vacancy (neutral, and +2) or a proton at each O, or a hydride beside each metal atom, relaxed, undid that and relaxed again, and kept any form that was over 0.04 eV lower with no O–O or metal–metal bond. A wider search can still find lower ones. A sputtered or ALD film isn't made so, and its structure may differ.", "known_errors": "At three sites in r²SCAN with a whole hole, a 3×3×3 mesh in place of the four k-points changed the cross-section by 1% on average, and moved the edge and peaks by at most 0.1 eV, though a faint peak can come or go. No larger cell was tried, and no second code has repeated a spectrum.", "lab_check": "Six measured peaks of crystalline β-Ga₂O₃, In₂O₃ and Mg(OH)₂ were compared with our nearest ones. On the scale that we had fixed beforehand, from the highest peaks of ZnO and MgO, r²SCAN's with a whole hole were 1.0 eV off on average, or 30% of the peaks' spacing, which misses our bar of 15%. That matched different peaks of MgO, so after seeing the spectra we set the scale here on ZnO alone. On it the miss is 0.5 eV (15%) with a whole hole in either functional, which is no fresh test. Half a hole does as well on the oxides, but gives no separate first peak in the hydroxide. The heights weren't checked, and we found no measured spectrum of a film like these or of a defect.", "series": "O K edges: oxygen vacancies in amorphous InGaZnO₄ of low density (5.24 g/cm³)", "cell": {"name": "cell 6, site 143", "atoms_with_no_defect": "In24 Ga24 Zn24 O96", "side_Å": 13.49, "film's_density_g/cm³": 5.24}, "charge": "0", "metals_about_the_vacant_site_in_the_perfect_film": "InZn3", "atoms_within_4_Å_of_the_defect_or_described_below,_by_their_numbers_in_this_cell,_xyz_in_Å": "the vacant site: 0.00 0.00 0.00; Zn 52: -1.58 -0.13 -0.83; In 2: -0.17 1.84 0.20; Zn 48: -0.58 -1.55 1.58; Zn 64: 2.43 -0.84 0.65; O 133: -2.09 -1.61 0.35; O 93: 1.29 -1.83 1.72; O 107: 2.98 0.90 0.55; O 127: 0.39 2.71 1.98; O 89: -2.24 0.17 -2.60; O 146: -2.03 2.97 0.04; O 99: 0.32 3.42 -1.22; O 126: -1.27 -1.09 3.30; O 121: 3.34 -1.88 -0.63; O 85: 2.38 1.95 -2.46", "O": "atom 93", "is": "the most changed O within 4 Å", "neighbours_(and_how_many_O_each_metal_has)": "Ga at 1.84 Å (4 O), Zn at 1.85 Å (3 O), Zn at 1.90 Å (3 O)", "from_the_defect_Å": 2.82, "in_the_perfect_film": "Ga at 1.81 Å (4 O), Zn at 1.90 Å (4 O), Zn at 1.95 Å (4 O)", "moved_from_there_Å": 0.11, "initial-state_shift_in_r²SCAN_eV": 0.25, "of_which_the_change_from_the_perfect_film_eV": 0.74, "absorption_in_the_perfect_film": {"cross-section_in_Mb_at_every_0.5_eV_from_528_eV": {"r²SCAN, whole hole": "0.00 0.00 0.00 0.00 0.00 0.01 0.04 0.10 0.21 0.35 0.51 0.69 0.90 1.07 1.04 1.02 0.98 0.88 0.78 0.69 0.60 0.53 0.53 0.57 0.59 0.54 0.48 0.48 0.51 0.54 0.49 0.40 0.36 0.37 0.37 0.35 0.34 0.33 0.35 0.39 0.42", "r²SCAN, half a hole": "0.00 0.00 0.00 0.00 0.01 0.03 0.06 0.12 0.20 0.29 0.42 0.54 0.68 0.84 1.00 1.11 1.12 1.10 1.05 0.91 0.73 0.65 0.69 0.77 0.75 0.66 0.64 0.65 0.68 0.67 0.58 0.50 0.49 0.48 0.44 0.40 0.38 0.39 0.42 0.45 0.44", "LAK, whole hole": "0.00 0.00 0.00 0.00 0.00 0.02 0.06 0.14 0.28 0.45 0.61 0.74 0.88 0.94 0.96 1.00 0.94 0.83 0.70 0.60 0.53 0.47 0.50 0.57 0.60 0.52 0.47 0.49 0.51 0.49 0.43 0.38 0.37 0.38 0.37 0.34 0.32 0.32 0.36 0.39 0.40"}, "peaks_in_eV_(and_Mb)": {"r²SCAN, whole hole": "534.6 (1.08), 539.9 (0.59), 542.4 (0.54)", "r²SCAN, half a hole": "535.7 (1.12), 539.7 (0.78), 542.1 (0.69)", "LAK, whole hole": "535.4 (1.00), 539.9 (0.60), 542.0 (0.51)"}, "edge_eV": {"r²SCAN, whole hole": 532.16, "r²SCAN, half a hole": 532.3, "LAK, whole hole": 531.89}, "mean_energy_eV": {"r²SCAN, whole hole": 538.73, "r²SCAN, half a hole": 539.16, "LAK, whole hole": 538.63}}, "absorption_with_the_defect": {"cross-section_in_Mb_at_every_0.5_eV_from_528_eV": {"r²SCAN, whole hole": "0.00 0.00 0.00 0.00 0.00 0.00 0.01 0.03 0.11 0.35 0.70 0.92 0.96 1.05 1.09 0.92 0.82 0.79 0.76 0.71 0.62 0.54 0.48 0.46 0.48 0.52 0.54 0.48 0.45 0.46 0.52 0.52 0.43 0.35 0.35 0.39 0.39 0.36 0.36 0.39 0.40", "r²SCAN, half a hole": "0.00 0.00 0.00 0.00 0.00 0.00 0.02 0.05 0.14 0.32 0.55 0.73 0.77 0.89 1.04 1.08 1.07 1.02 1.02 0.95 0.79 0.65 0.57 0.56 0.62 0.69 0.64 0.59 0.56 0.60 0.66 0.60 0.48 0.43 0.46 0.46 0.42 0.41 0.42 0.43 0.46", "LAK, whole hole": "0.00 0.00 0.00 0.00 0.00 0.00 0.01 0.06 0.21 0.54 0.82 0.87 0.90 0.99 0.95 0.83 0.80 0.79 0.75 0.64 0.54 0.49 0.43 0.42 0.47 0.54 0.54 0.47 0.44 0.46 0.49 0.46 0.38 0.34 0.37 0.39 0.36 0.33 0.35 0.38 0.40"}, "peaks_in_eV_(and_Mb)": {"r²SCAN, whole hole": "534.8 (1.10), 540.8 (0.54), 543.3 (0.53), 545.7 (0.40)", "r²SCAN, half a hole": "535.6 (1.08), 540.5 (0.69), 543.0 (0.66), 545.3 (0.47)", "LAK, whole hole": "534.6 (1.00), 540.7 (0.56), 543.0 (0.50), 545.4 (0.39)"}, "edge_eV": {"r²SCAN, whole hole": 532.34, "r²SCAN, half a hole": 532.34, "LAK, whole hole": 532.08}, "mean_energy_eV": {"r²SCAN, whole hole": 538.78, "r²SCAN, half a hole": 539.13, "LAK, whole hole": 538.65}}, "change_from_the_perfect_film_eV": {"edge": {"r²SCAN, whole hole": 0.19, "r²SCAN, half a hole": 0.04, "LAK, whole hole": 0.19}, "mean energy": {"r²SCAN, whole hole": 0.05, "r²SCAN, half a hole": -0.03, "LAK, whole hole": 0.02}}, "run_times": ["r²SCAN ground state, with core levels and field gradients, in VASP, 2 runs (167 to 168 atoms): 711 to 827 s each on 16 vCPUs (AMD EPYC, Intel Xeon).", "r²SCAN single point with a core hole, and its absorption at that density, in VASP, 2 runs (167 to 168 atoms): 2,386 to 2,774 s each on 16 vCPUs (Intel Xeon).", "r²SCAN single point with half a core hole, and its absorption at that density, in VASP, 2 runs (167 to 168 atoms): 2,242 to 3,960 s each on 16 vCPUs (AMD EPYC).", "LAK single point with a core hole, and its absorption at that density, in VASP, 2 runs (167 to 168 atoms): 2,657 to 2,989 s each on 16 vCPUs (AMD EPYC).", "LAK ground state, with core levels and field gradients, in VASP, 2 runs (167 to 168 atoms): 783 to 896 s each on 16 vCPUs (AMD EPYC, Intel Xeon)."]}